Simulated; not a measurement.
{"formula": "Sn2Se3S", "space_group": "Pmn2_1", "property": "effective masses", "method": {"name": "r²SCAN+rVV10 without spin–orbit coupling or phonons, as the bare bands' conductivity masses, averaged over each edge's carriers at 300 K", "program": "The DFT code and BoltzTraP2 26.3.1", "known_error": "In our tests against HSE06 with spin–orbit coupling, r²SCAN's mean masses were 8% off for the electrons of 12 semiconductors and 13% off for the holes of nine, which were mostly too light."}, "notes": ["The layers lie in the ab plane.", "A carrier's mass is the harmonic mean over directions.", "The distance to the next band is the least at one k-point, among the states within 0.1 eV of the edge.", "Spin–orbit coupling on its heavy atoms can change the masses markedly.", "Coordinates of k are in the reciprocal axes of the conventional cell."], "caution": "The crystal's structure or ground state is in some doubt; see the notes after the results.", "structure": {"cell": {"a": 3.786, "b": 6.552, "c": 12.345}, "sites": [["Sn", "2a", 0, 0.082, -0.0014], ["Sn", "2a", 0, 0.4142, 0.5], ["Se", "2a", 0, 0.4183, 0.8707], ["Se", "2a", 0, 0.7516, 0.1282], ["Se", "2a", 0, 0.7504, 0.6273], ["S", "2a", 0, 0.0842, 0.3831]], "relaxed_in": "r²SCAN+rVV10", "starting_structure": "a calculated one from the Open Quantum Materials Database"}, "values": {"electron_mass_mₑ": 0.36, "electron_masses_by_direction_mₑ": {"along a": 0.32, "along b": 0.33, "along c": 0.44}, "electron_mass_within_layers_mₑ": 0.33, "electron_density_of_states_mass_mₑ": 0.73, "effective_density_of_conduction_states_at_300_K_per_cm3": 1.6e+19, "conduction_bottom_at": "zone-boundary point k = (0.5, 0.5, 0)", "distance_to_the_next_conduction_band_eV": 0.0, "hole_mass_mₑ": 0.72, "hole_masses_by_direction_mₑ": {"along a": 0.31, "along c": 1.4, "along b": 4.4}, "hole_mass_within_layers_mₑ": 0.58, "hole_density_of_states_mass_mₑ": 1.9, "effective_density_of_valence_states_at_300_K_per_cm3": 6.3e+19, "valence_top_at": "zone-boundary point k = (0, 0.5, 0)", "distance_to_the_next_valence_band_eV": 0.02}, "ground_state": {"method": "r²SCAN+rVV10", "program": "dft", "energy_above_hull_meV_per_atom": 6, "magnetic_order": "none"}, "notes_on_the_results": {"notes": ["Two bands meet at the conduction bottom, to within 5 meV.", "The remaining notes are on the crystal's structure and ground state.", "At its size, the gap in r²SCAN+rVV10 is typically 20 to 40% too narrow, by our tests, and can be under half the real one."]}, "run_times": {"this_property": ["r²SCAN+rVV10 single point with band energies, 6 runs (12 atoms, 72 k-points): from 12 s (bands at 45 k-points) to 53 s (bands at 320 k-points) on 16 vCPUs, summing to 3.1 min.", "r²SCAN+rVV10 single point with band energies (12 atoms, 72 k-points, bands at 2 k-points): 30 s on 4 vCPUs (Intel Xeon).", "BoltzTraP2, band interpolation and Boltzmann transport (12 atoms, 10 bands, 774 irreducible k-points): 23 s on 4 vCPUs (AMD EPYC).", "Together these used 53 vCPU-minutes."]}}